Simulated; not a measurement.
{"formula": "RuIr2", "space_group": "Immm", "property": "relaxed structure and formation energy", "method": {"name": "r²SCAN", "program": "dft", "known_error": "On alloys and other crystals with few anions or none in our tests, it missed measured formation enthalpies by 0.05 eV per atom and volumes by 1.5% on average. Its competing phases and elements may have used any of our builds. Put on one zero, their energies agreed within 0.13 meV per atom in nine of ten, but about one magnetic run in fifty ended in another state."}, "notes": ["A learned potential took the relaxation's first steps, and DFT finished it. No distortion of lower symmetry was looked for, except any that an order of spins or orbitals brings, so the crystal may be unstable against one.", "The values with spin–orbit coupling rest on a further run, with no atom moved. All the others leave it out.", "The hull is built from a list of measured and predicted phases of these elements, in the same method. Most of those were relaxed by a learned potential and then loosely by DFT, which in a few left the potential's cell as it was.", "In our tests the cohesive energies of 22 transition metals missed by 0.4 eV per atom on average, and a compound carries its elements' errors in proportion.", "The states at the Fermi level are averaged over about 0.1 eV.", "The formation energy is relative to hcp Ru and fcc Ir."], "values": {"formation_energy_eV_per_atom": -0.038, "energy_above_hull_meV_per_atom": 7, "cohesive_energy_eV_per_atom": 6.89, "band_gap_eV": 0.0, "states_at_fermi_level_per_eV_per_atom": 0.88, "unenhanced_sommerfeld_coefficient_mJ_per_K2_per_mol_of_atoms": 2.07, "density_g_per_cm3": 19.25, "volume_Å3_per_atom": 13.96, "magnetic_order": "none", "formation_energy_with_spin_orbit_eV_per_atom": -0.047, "band_gap_with_spin_orbit_eV": 0.0, "states_at_fermi_level_with_spin_orbit_per_eV_per_atom": 0.87, "dimensions_of_bonding": 3, "is_polar": false, "nearest_neighbours_Å": {"Ir–Ir": 2.68, "Ru–Ir": 2.7}, "neighbours": {"Ru": "10 Ir (8 at 2.70 and 2 at 2.72 Å) and 2 Ru at 2.70 Å [cuboctahedron]", "Ir": "7 Ir (1 at 2.68, 2 at 2.70 and 4 at 2.72 Å) and 5 Ru (4 at 2.70 and 1 at 2.72 Å) [cuboctahedron]"}, "lowest_mixture_of_other_formulas": [{"formula": "RuIr5", "space_group": "Cmmm", "share_of_atoms": 0.5, "formation_energy_eV_per_atom": -0.038, "structure_is_from": "Alexandria"}, {"formula": "RuIr", "space_group": "Pmma", "share_of_atoms": 0.5, "formation_energy_eV_per_atom": -0.052, "structure_is_from": "our own calculations"}], "energy_above_that_mixture_meV_per_atom": 7}, "structure": {"cell": {"a": 2.701, "b": 3.823, "c": 8.114}, "sites": [["Ru", "2a", 0, 0, 0], ["Ir", "4i", 0, 0, 0.3348]], "relaxed_in": "r²SCAN", "before_relaxation": {"source": "a calculated one from the Alexandria database", "space_group": "Immm", "cell": {"a": 2.724, "b": 3.852, "c": 8.179}, "sites": [["Ru", "2a", 0, 0, 0], ["Ir", "4i", 0, 0, 0.3347]]}}, "notes_on_the_results": {"notes": ["Another structure of this formula, one from Alexandria in space group P-3m1, lies 16 meV per atom above the crystal.", "No lower state came from starting with parallel or opposed spins."]}, "run_times": {"relaxation_and_ground_state": ["The learned potential PET-MAD, first guess at the structure, which DFT may not use (3 atoms): 11 s on 4 vCPUs (Intel Xeon).", "r²SCAN single point, 11 runs: from 7 s (3 atoms, 192 k-points, spin-polarised) to 30 s (6 atoms, 512 k-points, spin-polarised, light settings) on 4 vCPUs (Intel Xeon), summing to 3.2 min.", "r²SCAN relaxation (3 atoms, 960 k-points, 5 steps): 14 s on 4 vCPUs (Intel Xeon).", "r²SCAN relaxation (3 atoms, 4,608 k-points, 4 steps): 6 s on 16 vCPUs (AMD EPYC).", "r²SCAN single point with band energies (3 atoms, 1,080 k-points, bands at 711 k-points): 18 s on 4 vCPUs (Intel Xeon).", "r²SCAN single point with density of states (3 atoms, 3,087 k-points): 27 s on 4 vCPUs (Intel Xeon).", "r²SCAN+SOC single point with density of states (3 atoms, 3,087 k-points): 15 s on 16 vCPUs (AMD EPYC).", "Together these used 23 vCPU-minutes."]}}